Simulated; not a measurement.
{"formula": "Sr3AgZn3", "space_group": "C2/m", "property": "electric field gradients and quadrupole couplings", "method": {"name": "r²SCAN", "program": "dft", "known_error": "In our tests on 74 crystals, 83 quadrupole couplings of various elements lay typically 10% from the measured ones, and within 25% four times in five, though small ones can be far off."}, "notes": ["The gradients are for atoms at rest. Vzz is the tensor's principal value of largest size. A coupling is the size of eQVzz/h, for the isotope's tabulated quadrupole moment Q (Stone, IAEA, INDC(NDS)-0833, 2021). A site's number counts its element's sites in the structure's order."], "caution": "Some of these results are doubtful; see the notes after them.", "structure": {"cell": {"a": 11.368, "b": 4.714, "c": 15.8, "beta": 110.34}, "sites": [["Sr", "4i", 0.0472, 0, 0.3892], ["Sr", "4i", 0.1069, 0, 0.9225], ["Sr", "4i", 0.2598, 0, 0.2342], ["Ag", "4i", 0.2482, 0, 0.6048], ["Zn", "4i", 0.3701, 0, 0.4579], ["Zn", "4i", 0.408, 0, 0.9224], ["Zn", "4i", 0.4407, 0, 0.7681]], "relaxed_in": "r²SCAN", "starting_structure": "a calculated one from the Alexandria database"}, "values": {"sites": {"Sr1": {"Vzz_1e21_V_per_m2": 1.73, "asymmetry": 0.06, "isotope": "87Sr", "quadrupole_coupling_size_MHz": 12.8, "highest_NQR_line_MHz": 2.13}, "Sr2": {"Vzz_1e21_V_per_m2": -2.09, "asymmetry": 0.93, "isotope": "87Sr", "quadrupole_coupling_size_MHz": 15.4, "highest_NQR_line_MHz": 2.38}, "Sr3": {"Vzz_1e21_V_per_m2": 2.16, "asymmetry": 0.01, "isotope": "87Sr", "quadrupole_coupling_size_MHz": 15.9, "highest_NQR_line_MHz": 2.65}, "Ag": {"Vzz_1e21_V_per_m2": 3.8, "asymmetry": 0.06}, "Zn1": {"Vzz_1e21_V_per_m2": 3.66, "asymmetry": 0.12, "Vzz_axis": "along c", "isotope": "67Zn", "quadrupole_coupling_size_MHz": 10.8, "highest_NQR_line_MHz": 3.23}, "Zn2": {"Vzz_1e21_V_per_m2": -4.85, "asymmetry": 0.41, "Vzz_axis": "at 33° to its shortest bond (to Zn)", "isotope": "67Zn", "quadrupole_coupling_size_MHz": 14.3, "highest_NQR_line_MHz": 4.16}, "Zn3": {"Vzz_1e21_V_per_m2": -4.09, "asymmetry": 0.34, "Vzz_axis": "at 19° to its shortest bond (to Zn)", "isotope": "67Zn", "quadrupole_coupling_size_MHz": 12.1, "highest_NQR_line_MHz": 3.54}}}, "ground_state": {"method": "r²SCAN", "program": "dft", "energy_above_hull_meV_per_atom": 23, "magnetic_order": "none"}, "notes_on_the_results": {"notes": ["At Sr1, Sr2, Sr3 and Ag, a coarser mesh of k-points may change the gradient by up to a quarter, or by 0.04 × 10²¹ V/m² where it is small.", "Where the asymmetry is near 1, Vzz's sign and axis say little."]}, "run_times": {"this_property": ["r²SCAN single point with electric field gradients, 2 runs (14 atoms): 22 s (288 k-points) and 34 s (540 k-points) on 16 vCPUs (AMD EPYC)."]}}